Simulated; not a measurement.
{"formula": "KCu2RuBr8", "space_group": "P-1", "property": "effective masses", "method": {"name": "r²SCAN+rVV10 without spin–orbit coupling or phonons, as the bare bands' conductivity masses, averaged over each edge's carriers at 300 K", "program": "The DFT code and BoltzTraP2 26.3.1", "known_error": "We have no test on magnets, whose masses depend strongly on the functional."}, "notes": ["A carrier's mass is the harmonic mean over directions.", "The distance to the next band is the least at one k-point, among the states within 0.1 eV of the edge.", "The moments are held in their order, which a real crystal may have lost at 300 K. Another order, even of nearly the same energy, can halve or double a heavy mass.", "The remaining notes are on the crystal's structure and ground state.", "r²SCAN binds monovalent Cu in halides too weakly against divalent Cu and the metal, by 0.3 to 0.5 eV for each Cu atom in our tests against measurement. So it makes the real CuCl, CuBr and CuI unstable, and halides with less Cu too stable.", "Without a U, the gap in r²SCAN+rVV10 of a compound with moments on an open d shell can be several times too narrow.", "r²SCAN+rVV10 can choose the wrong magnetic order, or give one to a crystal that really has none."], "caution": "Some of these results are doubtful; see the notes after them.", "structure": {"cell": {"a": 6.295, "b": 6.767, "c": 8.524, "alpha": 70.73, "beta": 80.85, "gamma": 83.69}, "sites": [["K", "1a", 0, 0, 0], ["Cu", "2i", 0.4703, 0.5224, 0.81], ["Ru", "1g", 0, 0.5, 0.5], ["Br", "2i", 0.0806, 0.5074, 0.7796], ["Br", "2i", 0.1578, 0.839, 0.3664], ["Br", "2i", 0.3565, 0.3063, 0.4618], ["Br", "2i", 0.4949, 0.7774, 0.9503]], "relaxed_in": "r²SCAN+rVV10", "starting_structure": "a calculated one from the Alexandria database"}, "values": {"electron_mass_mₑ": 2.3, "electron_masses_by_direction_mₑ": {"along a": 0.85, "at 11° from c": 11, "at 6° from the normal to the ac plane": 34}, "electron_density_of_states_mass_mₑ": 4.8, "effective_density_of_conduction_states_at_300_K_per_cm3": 2.7e+20, "distance_to_the_next_conduction_band_of_its_spin_eV": 0.05, "hole_mass_mₑ": 2.6, "hole_masses_by_direction_mₑ": {"at 2° from c": 1.2, "at 8° from the normal to the bc plane": 4.0, "at 5° from the normal to the ac plane": 19}, "hole_density_of_states_mass_mₑ": 3.2, "effective_density_of_valence_states_at_300_K_per_cm3": 1.5e+20, "distance_to_the_next_valence_band_of_its_spin_eV": 0.26}, "ground_state": {"method": "r²SCAN+rVV10", "program": "dft", "energy_above_hull_meV_per_atom": 44, "magnetic_order": "antiferromagnetic", "kind_of_order_is_decided_in_this_method": false}, "notes_on_the_results": {"notes": ["The gap of these bands, 0.12 eV, is well under HSE06's, 0.84, so their edges may be other states than the real ones, or have other shapes.", "The magnetic cell is twice as large as the crystal's primitive cell. That folds the bands, so the next band can be the same one, brought from another wavevector.", "The remaining notes are on the crystal's structure and ground state.", "Started from a learned potential's guess instead, DFT relaxes the crystal into another form, with space group P-1 and 28.23 Å³ per atom, which is 5 meV per atom lower, and which the energy above the hull doesn't count.", "The ground state leaves out spin–orbit coupling, which is strong on Ru, and can change or remove the moments, and with them the order and any gap."]}, "run_times": {"this_property": ["r²SCAN+rVV10 single point with band energies, 6 runs (24 atoms, 144 k-points, spin-polarised): from 1.9 min (bands at 1 k-point) to 5.2 min (bands at 289 k-points) on 16 vCPUs, summing to 19 min.", "BoltzTraP2, band interpolation and Boltzmann transport (24 atoms, 12 bands, 575 irreducible k-points): 6 s on 4 vCPUs (AMD EPYC).", "Together these used 4.9 vCPU-hours."]}}